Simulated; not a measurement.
{"formula": "LaY2Al9", "space_group": "R-3m", "property": "plasma frequency and Fermi velocity", "method": {"name": "r²SCAN", "program": "The DFT code and BoltzTraP2 26.3.1", "known_error": "In our tests on 28 metals, its plasma frequencies missed the measured ones by 13% in the median and were mostly too high, most of all in the magnets Fe and FeSn, at 1.7 and 2.6 times the measured."}, "notes": ["BoltzTraP2 interpolated the bands from 1794 irreducible k-points. The sums over the Fermi surface are at 300 K, without spin–orbit coupling. The plasma frequency is Drude's, unscreened. All electrons are taken to have one mean free path λ, which isn't calculated. Correlations that make electrons heavier are left out."], "values": {"plasma_frequency_eV": 3.51, "rms_fermi_velocity_1e5_m_per_s": 4.83, "resistivity_times_mean_free_path_1e-16_ohm_m2": 20.8, "lowest_plasma_frequency_eV": 3.16, "highest_plasma_frequency_eV": 3.67, "resistivity_times_mean_free_path_along_best_axis_1e-16_ohm_m2": 19.4, "resistivity_times_mean_free_path_along_worst_axis_1e-16_ohm_m2": 24.3}, "structure": {"cell": {"a": 5.61, "c": 26.34}, "sites": [["La", "3a", 0, 0, 0], ["Y", "6c", 0, 0, 0.1415], ["Al", "3b", 0, 0, 0.5], ["Al", "6c", 0, 0, 0.3357], ["Al", "18h", 0.1631, 0.8369, 0.2492]], "relaxed_in": "r²SCAN", "starting_structure": "a calculated one from the Alexandria database"}, "ground_state": {"method": "r²SCAN", "program": "dft", "energy_above_hull_meV_per_atom": 28, "magnetic_order": "none"}, "notes_on_the_results": {"notes": ["The plasma frequency is 3.67 eV in the ab plane and 3.16 along c, with a root mean square of 3.51. On their own k-mesh, these sums have 0.40 states per eV and atom at the Fermi level.", "The resistivity times λ is 19.4 × 10⁻¹⁶ Ω m² in the ab plane and 24.3 along c, with a harmonic mean of 20.8."]}, "run_times": {"this_property": ["r²SCAN single point with band energies (12 atoms, 196 k-points, bands at 42 k-points): 17 s on 4 vCPUs (AMD EPYC).", "r²SCAN single point with band energies, 8 runs (12 atoms, 196 k-points): from 9 s (bands at 98 k-points) to 36 s (bands at 1,794 k-points) on 16 vCPUs (AMD EPYC), summing to 2.3 min.", "BoltzTraP2, band interpolation and Boltzmann transport, 5 runs (12 atoms): from 3 s (5 bands, 42 irreducible k-points) to 29 s (6 bands, 1,794 irreducible k-points) on 4 vCPUs (AMD EPYC), summing to 49 s.", "Together these used 41 vCPU-minutes."]}}